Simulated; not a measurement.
{"formula": "Cs2ZnZr2F12·6H2O", "space_group": "P2_1/c", "property": "relaxed structure and formation energy", "method": {"name": "r²SCAN", "program": "dft", "known_error": "On oxides and halides in our tests, it missed measured formation enthalpies by 0.07 eV per atom and volumes by 1% on average. Its competing phases and elements may have used any of our builds. Put on one zero, their energies agreed within 0.13 meV per atom in nine of ten, but about one magnetic run in fifty ended in another state."}, "notes": ["The hull is built from a list of measured and predicted phases of these elements, in the same method. Most of those were relaxed by a learned potential and then loosely by DFT, which in a few left the potential's cell as it was.", "In our tests the cohesive energies of 22 transition metals missed by 0.4 eV per atom on average, and a compound carries its elements' errors in proportion.", "The formation energy leaves out zero-point energy, which matters with so much hydrogen.", "A label such as O1 counts that element's sites, in the structure's order.", "The gap in r²SCAN is typically 20 to 30% too narrow, by our tests."], "values": {"formation_energy_eV_per_atom": -2.304, "energy_above_hull_meV_per_atom": 0, "cohesive_energy_eV_per_atom": 4.3, "band_gap_eV": 6.13, "gap_is_direct": true, "least_direct_gap_eV": 6.13, "density_g_per_cm3": 3.3, "volume_Å3_per_atom": 12.2, "magnetic_order": "none", "dimensions_of_bonding": 3, "is_polar": false, "nearest_neighbours_Å": {"O–H": 0.97, "H–F": 1.67, "Zr–F": 1.98, "Zn–O": 2.1, "Cs–F": 2.97}, "neighbours": {"Cs": "6 F at 2.97 to 3.13 Å and 3 O (1 at 3.20, 1 at 3.23 and 1 at 3.58 Å) [1 more F at 3.60 Å]", "Zn": "6 O (4 at 2.10 and 2 at 2.11 Å) [ZnO₆ octahedron]", "Zr": "7 F at 1.98 to 2.17 Å [ZrF₇ pentagonal bipyramid]", "O1 and O2": "2 H at 0.97 to 0.98 Å (107 to 108° apart), 1 Zn at 2.10 to 2.11 Å and 1 Cs at 3.23 to 3.58 Å", "O3": "2 H at 0.98 Å (108° apart), 1 Zn at 2.10 Å and 1 Cs at 3.20 Å", "H1, H2 and H4": "1 O at 0.97 to 0.98 Å, facing 1 F at 1.75 to 1.79 Å (O–H···F 164 to 171°)", "H3, H5 and H6": "1 O at 0.98 Å, facing 1 F at 1.67 to 1.75 Å (O–H···F 160 to 171°)", "F1": "2 Zr at 2.16 and 2.17 Å (115° apart)", "F2 and F4": "1 H at 1.67 to 1.79 Å (bonded to another atom), 1 Zr at 2.02 to 2.04 Å and 1 Cs at 2.97 to 3.13 Å", "F3 and F5": "2 H at 1.72 to 1.76 Å (bonded to other atoms), 1 Zr at 2.08 Å and 1 Cs at 3.02 to 3.03 Å", "F6": "1 Zr at 1.98 Å and 2 Cs at 2.99 and 3.11 Å"}, "shortest_distances_of_other_pairs_Å": {"Zr–Zr": 3.65}, "lowest_mixture_of_other_formulas": [{"formula": "ZnF2·4H2O", "space_group": "Pca2_1", "share_of_atoms": 0.429, "formation_energy_eV_per_atom": -1.364, "structure_is_from": "the Materials Project"}, {"formula": "CsZrF5", "space_group": "Cmce", "share_of_atoms": 0.4, "formation_energy_eV_per_atom": -3.848, "structure_is_by_analogy": true}, {"formula": "H2O", "space_group": "Cmc2_1", "share_of_atoms": 0.171, "formation_energy_eV_per_atom": -1.045, "structure_is_from": "the Materials Project"}], "energy_above_that_mixture_meV_per_atom": -2}, "structure": {"cell": {"a": 6.927, "b": 10.362, "c": 13.235, "beta": 115.96}, "sites": [["Cs", "4e", 0.4186, 0.2109, 0.4295], ["Zn", "2a", 0, 0, 0], ["Zr", "4e", 0.1734, 0.0157, 0.6501], ["O", "4e", 0.0753, 0.6211, 0.6389], ["O", "4e", 0.1538, 0.6212, 0.4299], ["O", "4e", 0.2872, 0.1047, 0.083], ["H", "4e", 0.0533, 0.6857, 0.3808], ["H", "4e", 0.1071, 0.5787, 0.7102], ["H", "4e", 0.1651, 0.6987, 0.6562], ["H", "4e", 0.2093, 0.5719, 0.3852], ["H", "4e", 0.2783, 0.1733, 0.1314], ["H", "4e", 0.4212, 0.0578, 0.1256], ["F", "4e", 0.0164, 0.6126, 0.0085], ["F", "4e", 0.0898, 0.007, 0.3232], ["F", "4e", 0.1664, 0.211, 0.686], ["F", "4e", 0.3028, 0.6636, 0.1997], ["F", "4e", 0.3396, 0.0242, 0.8243], ["F", "4e", 0.4228, 0.0525, 0.6188]], "relaxed_in": "r²SCAN", "before_relaxation": {"source": "a measured one from the Crystallography Open Database", "space_group": "P2_1/c", "cell": {"a": 6.97, "b": 10.515, "c": 13.329, "beta": 117.9}, "sites": [["Cs", "4e", 0.4339, 0.205, 0.4332], ["Zn", "2a", 0, 0, 0], ["Zr", "4e", 0.1705, 0.0196, 0.6527], ["O", "4e", 0.109, 0.6165, 0.6439], ["O", "4e", 0.1498, 0.6161, 0.4282], ["O", "4e", 0.286, 0.1082, 0.0774], ["H", "4e", 0.056, 0.664, 0.386], ["H", "4e", 0.146, 0.606, 0.718], ["H", "4e", 0.164, 0.691, 0.661], ["H", "4e", 0.178, 0.573, 0.382], ["H", "4e", 0.271, 0.145, 0.108], ["H", "4e", 0.398, 0.05, 0.113], ["F", "4e", 0.0281, 0.6099, 0.0084], ["F", "4e", 0.0956, 0.0024, 0.3313], ["F", "4e", 0.1678, 0.2116, 0.686], ["F", "4e", 0.2993, 0.6566, 0.2064], ["F", "4e", 0.3407, 0.0305, 0.8277], ["F", "4e", 0.4187, 0.0508, 0.6245]]}}, "measured": ["The calculation began from the structure of COD 4344115 (Hitchman et al., Inorganic Chemistry 41, 229, 2002)."], "notes_on_the_results": {"notes": ["DFT reaches this structure both by itself and after a learned potential has taken the relaxation's first steps. No distortion of lower symmetry was looked for, except any that an order of spins or orbitals brings, so the crystal may be unstable against one.", "Through its 6 O, Zn shares no corner. Through its 7 F, Zr shares an edge with 1 Zr. That count leaves out Cs.", "The formation energy is relative to bcc Cs, hcp Zn, ω-Zr (lower in r²SCAN than its usual form), O₂ molecules, H₂ molecules and F₂ molecules.", "Another structure of this formula, one from the Materials Project in space group P2_1/c too but with its atoms arranged differently, lies 77 meV per atom above the crystal.", "No moments survive from a start with parallel spins.", "The band gap is direct, at Γ. The conduction bands are as low at the zone-boundary point k = (0.5, 0, 0), to within 0.01 eV. Here k is in the reciprocal axes of the conventional cell."]}, "run_times": {"relaxation_and_ground_state": ["The learned potential PET-MAD, first guess at the structure, which DFT may not use (70 atoms): 23 s on 4 vCPUs (Intel Xeon).", "r²SCAN single point, 3 runs (70 atoms): from 14 s (12 k-points, spin-polarised) to 25 s (54 k-points) on 16 vCPUs (AMD EPYC), summing to 55 s.", "r²SCAN relaxation, 2 runs (70 atoms, 12 k-points, 7 steps): 13 to 22 s each on 16 vCPUs (AMD EPYC).", "r²SCAN single point with band energies, 2 runs (70 atoms, 12 k-points): 19 s (bands at 21 k-points) and 38 s (bands at 55 k-points) on 16 vCPUs (AMD EPYC).", "Together these used 41 vCPU-minutes."]}}